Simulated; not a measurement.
{"formula": "Ni5GaSb", "space_group": "P4/mmm", "property": "orbital make-up of the electronic states", "method": {"name": "r²SCAN, with Löwdin's projections of the states", "program": "our DFT code", "known_error": "In our tests on 61 crystals, our DFT code and VASP agreed within 0.05 eV on a centre and 1 point on a share nine times in ten, but another choice of orbitals often changes a share by 10 to 60% of itself, and typically moves a centre by 0.1 eV, or by 0.3 for an early metal's d and 0.7 for a metal's p."}, "notes": ["Our DFT code projects the states on free atoms' orbitals, made orthogonal by Löwdin's method, and our own script averages over energy, so counts and shares are approximate.", "A shell's centre is the mean energy of the middle 80% of its filled states, over all its element's atoms, and its marks are the means around their 10% and 90% points. Its count includes its share of the bonds, so a formally empty shell has one too.", "Energies are from the Fermi level, and states are counted down to −12 eV, or −17 for Ga 4s, Ga 4p, Sb 5s and Sb 5p. A shell may have gaps between its marks, so its centre is a mean and needn't be a level. Weight in a distant band can pull a mark far out, and the centre too.", "Densities of states are of both spins, and are converged to about 5%, except beside narrow peaks and in dips. Those at the Fermi level are averaged over about 0.1 eV, so beside a steep edge they take in its tail.", "The rest of the states lies in shells that aren't named, such as most elements' outer s, or in no orbital, as between the atoms. Most metals' empty p shells aren't projected on, so their neighbours' counts and shares take in part of that weight.", "These states are calculated without spin–orbit coupling, which would split Sb 5p."], "structure": {"cell": {"a": 3.616, "c": 6.924}, "sites": [["Ni", "1a", 0, 0, 0], ["Ni", "4i", 0, 0.5, 0.2435], ["Ga", "1c", 0.5, 0.5, 0], ["Sb", "1b", 0, 0, 0.5]], "relaxed_in": "r²SCAN", "starting_structure": "a calculated one from the Open Quantum Materials Database"}, "values": {"filled_shells": {"Ni 3d": {"electrons_per_atom": 8.9, "centre_eV": -1.84, "lower_mark_eV": -3.6, "upper_mark_eV": -0.6}, "Ga 4s": {"electrons_per_atom": 1.3, "centre_eV": -7.72, "lower_mark_eV": -9.5, "upper_mark_eV": -3.0}, "Ga 4p": {"electrons_per_atom": 2.6, "centre_eV": -4.22, "lower_mark_eV": -7.0, "upper_mark_eV": -1.8}, "Sb 5s": {"electrons_per_atom": 1.6, "centre_eV": -10.42, "lower_mark_eV": -11.8, "upper_mark_eV": -5.5}, "Sb 5p": {"electrons_per_atom": 3.6, "centre_eV": -4.25, "lower_mark_eV": -6.3, "upper_mark_eV": -1.3}}, "states_at_the_fermi_level_per_eV_per_atom": 0.34, "mean_states_per_eV_per_atom_in_ranges_from_the_fermi_level": {"−1.5 to 0 eV": 2.01, "−0.3 to 0 eV": 0.74, "0 to 0.3 eV": 0.25, "0 to 1.5 eV": 0.44}, "shares_at_the_fermi_level_percent": {"Ni 3d": 79, "Sb 5p": 8, "Ga 4p": 6, "Ga 4s": 1, "Sb 5s": 1, "the rest": 5}, "states_at_the_fermi_level_per_eV_per_atom_of_its_element": {"Ni 3d": 0.38, "Ga 4s": 0.022, "Ga 4p": 0.15, "Sb 5s": 0.013, "Sb 5p": 0.19}}, "ground_state": {"method": "r²SCAN", "program": "our DFT code", "energy_above_hull_meV_per_atom": 47, "magnetic_order": "none"}, "notes_on_the_results": {"notes": ["Within 1.5 eV of the Fermi level the density of states, per eV and atom and averaged over about 0.1 eV, is highest (3.37) at −1.15 eV. It stays above half of that from −2.08 to −0.63 eV, which reaches beyond those 1.5 eV. Within 1.5 eV of the Fermi level it is lowest (0.24) at +0.15 eV."]}, "run_times": {"this_property": ["Our DFT code, r²SCAN single point with density of states (7 atoms, 500 k-points, 3,240-point k-mesh for the density of states): 40 s on 4 vCPUs (AMD EPYC)."]}}